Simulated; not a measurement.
{"formula": "FeV2Se4", "space_group": "Cm", "property": "magnetic ordering temperature, exchange couplings and magnons", "method": {"name": "r²SCAN linear response, with a classical Monte Carlo", "program": "The DFT code and UppASD 6.0.2", "known_error": "On insulators it came within a fifth of the measured ordering temperature for 10 of 16 in our first test, but within a quarter for only 3 of 11 in a second, where it gave 0.5 to 5 times the measured one."}, "notes": ["These values belong to the calculated collinear order, which may well not be the real one, and another order would have others.", "The spins are turned slightly, with all the electrons free to relax, and the energy is mapped on E = −Σ J e·e over pairs of unit vectors, so a positive J favours parallel spins.", "The response is on a k-mesh of 225 points, with 82 empty bands and a smearing of 0.05 eV.", "The model leaves out anisotropy, which can hold a collinear order against a small gain.", "The Curie–Weiss temperature is much rougher than an ordering temperature, and can have the wrong sign where couplings compete.", "A coupling's neighbours are the number of such pairs that an atom of its first site has, on average.", "For Cr, Mn, Fe and Ni, r²SCAN's couplings are about 1.1 to 1.7 times too strong (judging by Alaei et al., arXiv:2504.15764). Classical spins order too low, which partly hides that in the temperature.", "An element's sites are numbered as they come in the structure.", "The remaining notes are on the crystal's structure and ground state.", "r²SCAN's large moments can open a gap in a chalcogenide or pnictide of Fe, Co or Ni that is really a metal, as FeSe is, though a real gap may also be over twice as wide.", "r²SCAN can choose the wrong magnetic order, or give one to a crystal that really has none."], "caution": "Some of these results are doubtful; see the notes after them.", "structure": {"cell": {"a": 13.192, "b": 3.611, "c": 6.336, "beta": 116.96}, "sites": [["Fe", "2a", 0, 0, 0], ["V", "2a", 0.2584, 0, 0.3253], ["V", "2a", 0.516, 0, 0.6212], ["Se", "2a", 0.1473, 0, 0.8687], ["Se", "2a", 0.3701, 0, 0.7665], ["Se", "2a", 0.6212, 0, 0.3417], ["Se", "2a", 0.8952, 0, 0.3003]], "relaxed_in": "r²SCAN", "starting_structure": "a calculated one from the Materials Project"}, "values": {"curie_temperature_K": null, "mean_field_temperature_K": null, "curie_weiss_temperature_K": -771, "model_keeps_the_order": false, "magnon_bandwidth_meV": null, "mean_spins_with_what_they_induce_μB": {"Fe": 4.01, "V1": 2.01, "V2": 2.0}, "chief_couplings": [{"pair": "V1–V2", "distance_Å": 3.05, "neighbours": 1, "spins": "parallel", "J_meV": 46.1}, {"pair": "V1–V2", "distance_Å": 4.73, "neighbours": 2, "spins": "parallel", "J_meV": 5.0}, {"pair": "V1–V2", "distance_Å": 4.73, "neighbours": 2, "spins": "parallel", "J_meV": -4.5}, {"pair": "Fe–V1", "distance_Å": 3.08, "neighbours": 1, "spins": "opposed", "J_meV": -33.4}, {"pair": "Fe–V1", "distance_Å": 4.4, "neighbours": 2, "spins": "opposed", "J_meV": -15.9}, {"pair": "Fe–V1", "distance_Å": 4.86, "neighbours": 2, "spins": "opposed", "J_meV": -7.6}, {"pair": "Fe–V2", "distance_Å": 3.09, "neighbours": 2, "spins": "opposed", "J_meV": -90.1}, {"pair": "Fe–Fe", "distance_Å": 3.61, "neighbours": 2, "spins": "parallel", "J_meV": -14.3}, {"pair": "V1–V1", "distance_Å": 3.61, "neighbours": 2, "spins": "parallel", "J_meV": -8.4}, {"pair": "V2–V2", "distance_Å": 3.61, "neighbours": 2, "spins": "parallel", "J_meV": -22.3}]}, "ground_state": {"method": "r²SCAN", "program": "dft", "energy_above_hull_meV_per_atom": 25, "magnetic_order": "ferrimagnetic"}, "notes_on_the_results": {"notes": ["In this calculation it is an insulator. That is judged on a k-mesh, between whose points so narrow a gap may close. The moments on Se1 (0.13 μB), Se2 (0.18 μB), Se3 (0.17 μB) and Se4 (0.11 μB) count as induced, and not as spins.", "All of one atom's couplings add up to: Fe +199, V1 +127, V2 +201 meV. In such a sum each counts as positive where it favours this order. The model fades them out between 7 and 14 Å, and each sum is of the faded ones, though the chief couplings are given whole. In the model, parallel spins lie 172 meV per spin above this order, with the structure held.", "Cooled in UppASD, the model ends in a spiral or canted state, 1.8 meV per spin below this order. That gain is 2.0% of the cooled state's energy. In that state the Fe–V2 pairs at 3.09 Å that are opposed in this order have a mean cosine of −0.87, and the V2–V2 pairs at 3.61 Å that are parallel in this order have a mean cosine of +0.50.", "In a classical Monte Carlo (UppASD) the cooled state orders at 261 K, against 708 K in mean field. Since that state isn't the collinear order that was calculated, neither of its temperatures is given as a value. Couplings from small turns may not hold so far from the calculated order, so they suggest only that turning some spins would lower it.", "With the same couplings, quantum spins that all had one S would have mean-field and Curie–Weiss temperatures (S + 1)/S times as large as these classical ones. But the model's moments differ in size, and if the real spins do too, no such factor holds."]}, "run_times": {"this_property": ["r²SCAN single point (7 atoms, 120 k-points, spin-polarised, light settings): 15 s on 4 vCPUs (AMD EPYC).", "r²SCAN single point with exchange couplings (7 atoms, 225 k-points, spin-polarised): 5.7 min on 16 vCPUs (AMD EPYC).", "UppASD, classical Heisenberg Monte Carlo temperature scan with the model's ground state (3 spins and 392 couplings per cell, supercells of some thousands of spins): 63 s on 16 vCPUs (AMD EPYC).", "Together these used 1.8 vCPU-hours."]}}